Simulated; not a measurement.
{"material": "amorphous SiO₂/largely crystalline HfO₂ with an oxide layer of 75% Ga and 25% Ti", "family": "dipole layers between amorphous silica and largely crystalline hafnia", "design": {"dopant": "Ga", "codopant": "Ti", "share": 25}, "added_cations_1e14_per_cm2": {"Ga": 5.44, "Ti": 1.81}, "method": "Learned potentials made this structure. NEP89 quenched the two films, and PET-MAD relaxed them, and then, with every mass set to 25 u, melted the middle of the stack at 5000 K, held it at 3200 K for 4.5 ps, cooled it to 1400 K in 9 ps and then to 100 K, and relaxed it. r²SCAN at 500 eV (PAW, Γ point, dipole correction) then relaxed it for up to 12 steps, towards 0.12 eV/Å. Atoms tagged 0 stayed where the potentials put them, and those tagged 2 moved as one body. The undoped stacks' and crystalline oxides' values were calculated beforehand in the DFT code, with the same PAW files. A threshold shift is the vacuum step of a blank, which is the same stack with a layer of HfO₂, less this stack's.", "check_against_measurements": "This method missed its check: for six elements, differences between mean shifts were 0.32 V off, where 0.25 was allowed and predicting no change gives 0.44. That supports a large change's direction, and not its size. The other quantities are unchecked. No measured shift was compared for Ga. Measured with Ti alone, in other stacks: about +0.25 V for 1 nm of its oxide (Maeng et al., Applied Physics Letters 96, 082905, 2010).", "limits": "There is no silicon channel, gate metal or fixed charge, and the layer was put at the interface by hand. The potentials have no explicit long-range electrostatics. PET-MAD's energies favour large dipoles more than r²SCAN's do, so it probably exaggerates differences between layers. The slab's free faces can set its gap. The melt's height is fixed by an assumed volume for each oxide, which the added thickness mostly repeats.", "note": "This is one small glass. Its step scatters from glass to glass by 0.6 to 1.2 V, depending on the layer, so only the mean of many is a prediction. A state's shares are as the DFT code divides it among the atoms, and another division would give other shares.", "zero_of_the_shifts": "The blank only adds HfO₂ to HfO₂, which should shift nothing, yet its vacuum step lies 0.26 ± 0.05 V from that of the stack with no layer, for an unknown cause. So the zero of these shifts is unsure by about that much, and those from the blank were mostly more negative than the measured ones.", "threshold_shift_of_all_cells_V": {"mean": 0.077, "standard_error": 0.066, "cells": 128, "mean_from_the_stack_with_no_layer": 0.342}, "r2SCAN": {"vacuum_step_hafnia_less_silica_eV": -1.137, "slab_gap_eV": 3.317, "highest_filled_state_shares": {"Si": 0.0, "O": 0.94, "Hf": 0.05, "Ga": 0.0, "Ti": 0.01}, "lowest_empty_state_shares": {"Si": 0.0, "O": 0.19, "Hf": 0.03, "Ga": 0.01, "Ti": 0.76}, "threshold_shift_V": -0.955, "largest_force_left_eV_per_angstrom": 0.153, "dopants": {"Ga": {"effective_coordination_number": 4.57, "oxygen_bond_angstrom": 1.913, "share_of_its_oxygens_on_Si": 0.24, "share_of_its_oxygens_on_Hf": 0.67}, "Ti": {"effective_coordination_number": 4.16, "oxygen_bond_angstrom": 1.869, "share_of_its_oxygens_on_Si": 0.11, "share_of_its_oxygens_on_Hf": 0.67}}, "Si_O_Si_bridges": 42, "oxygens_on_one_Si": 11, "O_O_bonds": 0}, "structure_from_the_learned_potentials": {"cell_angstrom": [10.5, 10.5, 29.0], "elements": "Si O Si Si Si O O O O Si O O Si O O O O O Si O O Si O O Si Si O Si O Si O O O O Si O O Si O Si O O O Si Si O Si Si Si O Si O O O Si O O O O O O O O Si O O O O O Si O O O Hf Hf Hf Hf Hf Hf O Hf O Hf O O O O O Hf Hf O O O O Hf O O O Hf O O O O O Hf O O O O Hf Hf Hf Hf O O O O O O O O Hf O Hf O O O Hf O O O O Hf O O O O Hf O Hf O O Hf O Ga Ti Ga O Ga O O Ga O O O Ga Ga O Ti O O O O O O", "tags": "111101100011101111100011001001100010010001111001001111000110010000110111121221211111212122211222211112121211212212112211112112211122112222221222111111111111111111111", "positions_angstrom": [[9.946, 9.798, 14.182], [9.871, 10.283, 12.596], [5.855, 6.241, 14.268], [2.655, 7.902, 9.433], [8.864, 7.868, 6.5], [10.476, 2.273, 11.958], [0.774, 4.869, 11.719], [5.533, 2.681, 6.837], [7.373, 4.471, 6.197], [2.384, 2.802, 9.053], [5.045, 0.194, 13.627], [3.612, 3.479, 17.882], [4.77, 5.184, 11.827], [10.433, 10.126, 8.728], [3.275, 9.385, 9.35], [8.962, 1.029, 10.134], [6.25, 8.268, 9.904], [3.153, 1.596, 9.775], [7.308, 7.404, 9.257], [9.747, 3.645, 5.548], [7.304, 3.575, 8.641], [9.928, 2.061, 5.928], [5.955, 5.374, 12.878], [8.509, 10.333, 14.907], [4.35, 5.27, 8.957], [6.373, 3.944, 7.348], [1.947, 7.688, 10.867], [0.784, 9.171, 7.716], [3.167, 4.187, 8.838], [1.117, 5.306, 13.228], [6.734, 2.782, 15.01], [6.188, 0.344, 5.818], [8.029, 0.079, 7.664], [1.421, 7.861, 8.401], [0.124, 3.568, 11.009], [2.064, 2.247, 7.589], [4.922, 0.519, 8.171], [3.2, 2.925, 13.324], [10.311, 8.581, 6.579], [8.949, 4.845, 6.33], [3.718, 6.763, 9.036], [1.872, 6.745, 13.326], [0.676, 0.028, 14.985], [8.468, 4.576, 9.174], [4.074, 0.27, 9.542], [1.906, 10.106, 7.033], [2.13, 1.106, 6.456], [9.303, 1.116, 11.776], [5.07, 1.144, 6.671], [5.334, 5.141, 7.688], [3.934, 0.096, 12.457], [6.573, 5.762, 17.78], [4.717, 0.169, 11.032], [9.173, 3.969, 10.456], [7.746, 10.481, 6.058], [3.649, 1.097, 5.872], [9.071, 6.394, 5.825], [5.218, 4.978, 10.291], [2.961, 1.433, 12.706], [9.815, 1.931, 7.557], [0.899, 1.515, 5.457], [5.944, 0.108, 15.903], [9.45, 4.824, 7.887], [9.256, 0.728, 8.496], [8.181, 7.773, 7.985], [7.981, 8.925, 5.618], [3.94, 6.555, 11.899], [8.086, 1.649, 12.7], [8.751, 1.072, 5.341], [2.775, 7.603, 12.249], [7.799, 5.959, 9.712], [1.015, 3.155, 9.764], [1.924, 6.288, 19.985], [7.078, 9.152, 23.23], [3.691, 4.818, 19.554], [8.828, 6.568, 22.131], [5.326, 1.316, 22.129], [0.149, 3.908, 15.77], [5.326, 6.565, 22.132], [3.941, 8.459, 18.589], [6.98, 4.67, 19.529], [3.283, 9.483, 15.386], [8.9, 2.24, 18.197], [5.983, 8.247, 16.586], [1.825, 10.446, 23.6], [5.327, 3.718, 19.93], [0.081, 5.159, 21.652], [0.054, 3.566, 17.895], [0.078, 9.154, 23.231], [1.826, 6.566, 22.136], [0.074, 10.408, 21.647], [7.827, 0.381, 17.765], [1.808, 3.794, 19.678], [3.575, 10.403, 21.645], [0.077, 3.902, 23.233], [7.078, 2.429, 21.841], [1.825, 2.752, 23.656], [5.282, 6.305, 19.941], [10.292, 6.978, 16.022], [10.062, 8.22, 14.463], [9.097, 9.059, 19.67], [8.828, 8.003, 23.658], [3.547, 6.062, 17.806], [5.326, 10.444, 23.601], [7.22, 10.194, 19.558], [0.078, 7.684, 21.841], [6.804, 8.319, 18.985], [1.829, 2.916, 16.221], [8.825, 10.445, 23.605], [3.473, 10.216, 19.447], [8.828, 1.316, 22.13], [3.577, 9.152, 23.229], [0.15, 10.275, 19.598], [1.827, 8.006, 23.659], [8.676, 6.219, 19.957], [3.154, 9.15, 12.601], [7.079, 10.402, 21.645], [3.576, 7.678, 21.843], [1.313, 8.316, 16.857], [1.479, 5.549, 16.161], [1.9, 1.085, 20.007], [1.824, 2.361, 18.205], [0.076, 2.436, 21.838], [7.202, 4.618, 16.188], [9.139, 5.221, 16.442], [7.078, 7.679, 21.842], [8.824, 5.194, 23.602], [0.059, 4.987, 19.515], [8.808, 1.101, 19.993], [0.162, 0.978, 17.987], [5.327, 2.752, 23.655], [3.573, 5.151, 21.649], [3.261, 4.578, 16.266], [5.338, 0.468, 19.795], [7.074, 5.153, 21.647], [3.576, 2.429, 21.842], [5.325, 5.194, 23.605], [3.576, 3.901, 23.232], [8.828, 2.753, 23.658], [1.824, 1.318, 22.127], [2.822, 0.526, 17.652], [5.327, 8.003, 23.656], [7.077, 3.9, 23.23], [1.827, 5.195, 23.612], [5.362, 1.546, 14.926], [5.436, 7.366, 18.17], [2.071, 7.433, 18.468], [7.256, 3.319, 17.818], [8.17, 1.697, 14.522], [0.048, 6.625, 18.23], [10.349, 5.311, 14.217], [8.78, 7.547, 18.683], [9.226, 2.493, 15.821], [7.328, 6.143, 14.885], [8.776, 8.142, 16.911], [7.521, 9.554, 16.447], [5.046, 9.132, 15.111], [1.974, 3.969, 13.819], [1.907, 9.975, 16.26], [8.875, 3.719, 19.712], [3.986, 2.761, 14.747], [5.221, 7.688, 14.021], [1.67, 9.024, 19.487], [3.932, 3.832, 12.203], [5.013, 5.282, 15.387]]}, "structure_after_r2SCAN": {"cell_angstrom": [10.5, 10.5, 29.0], "elements": "Si O Si Si Si O O O O Si O O Si O O O O O Si O O Si O O Si Si O Si O Si O O O O Si O O Si O Si O O O Si Si O Si Si Si O Si O O O Si O O O O O O O O Si O O O O O Si O O O Hf Hf Hf Hf Hf Hf O Hf O Hf O O O O O Hf Hf O O O O Hf O O O Hf O O O O O Hf O O O O Hf Hf Hf Hf O O O O O O O O Hf O Hf O O O Hf O O O O Hf O O O O Hf O Hf O O Hf O Ga Ti Ga O Ga O O Ga O O O Ga Ga O Ti O O O O O O", "tags": "111101100011101111100011001001100010010001111001001111000110010000110111121221211111212122211222211112121211212212112211112112211122112222221222111111111111111111111", "positions_angstrom": [[10.537, 9.762, 14.107], [10.268, 10.286, 12.552], [6.222, 6.234, 14.161], [2.668, 7.911, 9.422], [8.864, 7.868, 6.5], [10.469, 2.322, 11.995], [0.819, 4.876, 11.664], [5.533, 2.681, 6.837], [7.373, 4.471, 6.197], [2.384, 2.802, 9.053], [5.186, 0.247, 13.558], [4.095, 3.446, 17.8], [4.927, 5.264, 11.794], [10.433, 10.126, 8.728], [3.268, 9.399, 9.335], [9.026, 1.01, 10.162], [6.281, 8.284, 9.929], [3.17, 1.606, 9.779], [7.328, 7.417, 9.272], [9.747, 3.645, 5.548], [7.304, 3.575, 8.641], [9.928, 2.061, 5.928], [6.183, 5.343, 12.77], [9.229, 10.266, 15.004], [4.35, 5.27, 8.957], [6.373, 3.944, 7.348], [2.044, 7.677, 10.892], [0.784, 9.171, 7.716], [3.167, 4.187, 8.838], [1.276, 5.253, 13.154], [7.077, 2.886, 14.928], [6.188, 0.344, 5.818], [8.029, 0.079, 7.664], [1.421, 7.861, 8.401], [0.125, 3.571, 10.999], [2.064, 2.247, 7.589], [4.922, 0.519, 8.171], [3.348, 2.958, 13.25], [10.311, 8.581, 6.579], [8.949, 4.845, 6.33], [3.718, 6.763, 9.036], [2.16, 6.606, 13.263], [1.358, -0.07, 14.82], [8.466, 4.582, 9.172], [4.08, 0.274, 9.536], [1.906, 10.106, 7.033], [2.13, 1.106, 6.456], [9.434, 1.04, 11.812], [5.07, 1.144, 6.671], [5.334, 5.141, 7.688], [4.031, 0.097, 12.442], [7.006, 5.693, 17.642], [4.765, 0.151, 10.998], [9.179, 3.98, 10.45], [7.746, 10.481, 6.058], [3.649, 1.097, 5.872], [9.071, 6.394, 5.825], [5.269, 4.982, 10.247], [3.105, 1.466, 12.662], [9.815, 1.931, 7.557], [0.899, 1.515, 5.457], [6.793, 0.298, 15.387], [9.45, 4.824, 7.887], [9.256, 0.728, 8.496], [8.181, 7.773, 7.985], [7.981, 8.925, 5.618], [4.236, 6.72, 11.862], [8.211, 1.348, 12.814], [8.751, 1.072, 5.341], [2.949, 7.606, 12.226], [7.81, 5.967, 9.71], [1.007, 3.117, 9.762], [2.427, 6.21, 19.955], [7.6, 9.056, 23.163], [4.159, 4.764, 19.48], [9.35, 6.472, 22.064], [5.847, 1.221, 22.061], [0.575, 3.803, 15.694], [5.847, 6.47, 22.065], [4.555, 8.436, 18.528], [7.446, 4.615, 19.441], [3.973, 9.384, 15.461], [9.379, 2.18, 18.152], [6.551, 8.436, 16.502], [2.346, 10.351, 23.532], [5.807, 3.678, 19.862], [0.602, 5.064, 21.585], [0.541, 3.486, 17.818], [0.599, 9.059, 23.164], [2.347, 6.471, 22.068], [0.595, 10.313, 21.58], [8.273, 0.322, 17.697], [2.298, 3.71, 19.608], [4.096, 10.308, 21.577], [0.598, 3.807, 23.166], [7.599, 2.334, 21.774], [2.346, 2.657, 23.589], [5.799, 6.257, 19.83], [10.799, 6.908, 15.897], [10.613, 8.171, 14.343], [9.642, 8.991, 19.575], [9.349, 7.908, 23.591], [3.903, 6.029, 17.763], [5.847, 10.349, 23.534], [7.74, 10.11, 19.499], [0.599, 7.589, 21.774], [7.374, 8.219, 18.923], [2.283, 2.855, 16.143], [9.346, 10.35, 23.538], [4.008, 10.149, 19.371], [9.349, 1.221, 22.063], [4.098, 9.057, 23.162], [0.685, 10.218, 19.528], [2.348, 7.911, 23.592], [9.196, 6.139, 19.877], [3.259, 9.155, 12.648], [7.6, 10.307, 21.578], [4.097, 7.583, 21.776], [1.842, 8.227, 16.72], [1.887, 5.462, 16.03], [2.415, 1.003, 19.935], [2.33, 2.29, 18.112], [0.598, 2.341, 21.771], [7.793, 4.502, 16.118], [9.64, 5.166, 16.462], [7.599, 7.584, 21.774], [9.345, 5.099, 23.535], [0.554, 4.874, 19.454], [9.312, 1.007, 19.926], [0.644, 0.918, 17.919], [5.848, 2.657, 23.588], [4.094, 5.056, 21.582], [3.683, 4.597, 16.209], [5.865, 0.401, 19.75], [7.596, 5.058, 21.58], [4.097, 2.334, 21.774], [5.846, 5.098, 23.538], [4.097, 3.805, 23.165], [9.35, 2.658, 23.591], [2.345, 1.223, 22.06], [3.337, 0.47, 17.587], [5.848, 7.908, 23.588], [7.598, 3.805, 23.163], [2.348, 5.1, 23.544], [5.716, 1.687, 14.642], [5.999, 7.347, 18.106], [2.485, 7.318, 18.388], [7.719, 3.254, 17.81], [8.367, 1.446, 14.663], [0.609, 6.548, 18.169], [10.593, 5.327, 14.23], [9.378, 7.461, 18.619], [9.506, 2.501, 15.802], [7.674, 5.959, 14.787], [9.331, 8.038, 16.852], [8.155, 9.473, 16.393], [5.716, 9.213, 14.932], [1.998, 3.82, 13.727], [2.507, 9.866, 16.178], [9.378, 3.642, 19.662], [4.302, 2.872, 14.571], [5.891, 7.777, 13.855], [2.191, 8.944, 19.347], [3.955, 3.999, 12.171], [5.157, 5.503, 15.207]]}, "run_times": ["melt and quench of 2 cells with the learned potential PET-MAD, 64 runs (165 atoms): 2,139 to 5,651 s each on 4 vCPUs (AMD EPYC, Intel Xeon).", "r²SCAN relaxation, 128 runs (165 atoms): 107 to 778 s each on 16 vCPUs (AMD EPYC, Intel Xeon).", "HSE06 single point, 4 runs (165 atoms): 545 to 797 s each on 16 vCPUs (AMD EPYC)."]}